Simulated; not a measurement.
{"formula": "SrCa2Te3", "space_group": "Immm", "property": "band gap", "method": {"name": "HSE06, without phonons or spin–orbit coupling, but for the values that name the coupling", "program": "dft", "known_error": "In our tests on 150 semiconductors to which it gave 1 to 4 eV, HSE06 missed the measured gap by 0.3 eV on average, and was up to about 1 eV too narrow in ionic ones."}, "notes": ["HSE06's band edges were sought on its k-mesh, at points where the ground state's bands lie at or near their edges, and where its own levels pointed to a narrower gap. So a place that symmetry doesn't fix is usually taken from those bands, and is only rough.", "The change that spin–orbit coupling makes to the gap is from HSE06 made self-consistent with it.", "In our tests on 16 gaps under 4 eV, HSE06 with the coupling was 0.2 eV narrower than measured on average, and it can be 1 eV narrower in an ionic crystal.", "Coordinates of k are in the reciprocal axes of the conventional cell."], "structure": {"cell": {"a": 4.561, "b": 6.472, "c": 13.688}, "sites": [["Sr", "2a", 0, 0, 0], ["Ca", "4i", 0, 0, 0.3345], ["Te", "2d", 0.5, 0, 0.5], ["Te", "4j", 0.5, 0, 0.1738]], "relaxed_in": "r²SCAN+rVV10", "starting_structure": "a calculated one from the Alexandria database"}, "values": {"band_gap_eV": 2.33, "gap_type": "indirect", "valence_top_at": "Γ", "conduction_bottom_at": "zone-boundary point k = (0, 0, 1)", "least_direct_gap_eV": 3.06, "least_direct_gap_at": "near k = (0, 0.04, 0.78)", "band_gap_with_spin_orbit_eV": 2.03, "least_direct_gap_with_spin_orbit_eV": 2.81}, "ground_state": {"method": "r²SCAN+rVV10", "program": "dft", "energy_above_hull_meV_per_atom": 11, "band_gap_eV": 1.94, "band_gap_with_spin_orbit_eV": 1.67, "magnetic_order": "none"}, "run_times": {"this_property": ["HSE06 single point with band energies, 2 runs (6 atoms): 11 s (32 k-points, bands at 1 k-point) and 14 s (48 k-points, bands at 2 k-points) on 16 vCPUs (AMD EPYC).", "HSE06+SOC single point with band energies (6 atoms, 32 k-points, bands at 1 k-point): 88 s on 16 vCPUs (AMD EPYC).", "Together these used 30 vCPU-minutes."]}}